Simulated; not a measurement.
{"material": "amorphous Ge₁₅P₁₀Se₄₀Te₃₅", "nominal_atomic_percent": {"Ge": 15.0, "P": 10.0, "Se": 40.0, "Te": 35.0}, "how_its_cells_were_made": "A learned potential (a NEP) cooled 6 melts of about 100 atoms (starting temperature 1200 K) at 0.7 K/ps, under 0.3 GPa, and another, PET-MAD, annealed them. VASP, in r²SCAN+rVV10 without spin, then relaxed each glass's atoms and volume at 0 K. The melts were cooled under a load, which was chosen to bring six trial glasses near their measured densities. So fast a quench leaves more disorder than a real glass has, and the composition may really crystallise or unmix.", "cell": "Number 3 of 6. One cell's values scatter about the glass's.", "atoms_in_the_cell": {"Ge": 15, "P": 10, "Se": 40, "Te": 35}, "structure": {"method": "A learned potential's quench, last relaxed in r²SCAN+rVV10 by our DFT code.", "cubic_cell_side_angstrom": 14.722, "positions_angstrom": {"Ge": [[6.59, 13.46, 6.94], [14.18, 4.15, 4.87], [12.62, 9.49, 3.81], [6.88, 2.01, 1.13], [10.0, 3.04, 0.56], [0.05, 14.38, 12.42], [4.93, 7.28, 9.53], [2.2, 6.63, 11.78], [14.14, 13.09, 8.88], [3.5, 2.67, 0.9], [12.13, 1.24, 12.74], [13.89, 1.72, 7.59], [7.73, 13.09, 4.08], [9.87, 10.46, 11.42], [7.76, 9.27, 9.48]], "P": [[2.16, 5.47, 2.4], [7.12, 7.99, 3.8], [8.46, 4.87, 2.75], [3.09, 2.25, 8.96], [10.02, 11.06, 3.03], [1.1, 0.13, 3.08], [6.59, 3.48, 14.03], [3.79, 3.84, 10.37], [4.2, 2.28, 11.94], [5.62, 10.87, 12.46]], "Se": [[5.44, 9.6, 9.21], [3.82, 0.63, 10.41], [0.82, 14.6, 7.79], [8.84, 0.91, 0.42], [8.45, 4.67, 14.01], [6.93, 3.17, 3.18], [10.73, 10.16, 5.09], [10.04, 1.04, 11.61], [1.71, 4.38, 11.13], [14.04, 2.91, 2.85], [0.11, 10.01, 4.5], [1.45, 2.11, 14.53], [12.03, 4.38, 5.78], [4.9, 0.74, 0.98], [13.96, 1.58, 11.26], [6.87, 0.28, 5.14], [9.04, 11.28, 9.32], [8.51, 8.47, 11.59], [4.37, 13.06, 7.64], [12.33, 7.22, 3.14], [0.89, 3.06, 6.38], [12.09, 11.09, 2.08], [4.58, 6.87, 11.86], [3.12, 3.5, 3.11], [0.27, 12.47, 11.04], [11.87, 13.81, 8.98], [12.96, 14.1, 13.98], [14.53, 11.01, 7.73], [10.43, 4.87, 10.43], [12.18, 9.99, 11.23], [4.65, 4.53, 14.43], [6.54, 2.52, 11.99], [3.73, 11.92, 11.87], [12.03, 3.21, 14.07], [6.02, 6.83, 2.15], [2.09, 14.59, 13.62], [6.69, 12.6, 2.0], [10.01, 13.36, 3.47], [7.48, 11.5, 5.83], [8.46, 7.62, 7.92]], "Te": [[3.04, 6.55, 7.85], [10.74, 3.82, 2.98], [2.99, 0.48, 4.7], [0.91, 7.14, 13.95], [7.36, 2.37, 8.34], [2.13, 9.95, 12.51], [11.1, 13.58, 6.54], [10.83, 2.48, 9.66], [7.17, 5.93, 9.31], [4.9, 9.61, 0.08], [0.99, 9.12, 2.25], [10.17, 7.78, 1.87], [12.3, 9.74, 8.06], [4.9, 5.58, 6.08], [12.31, 10.34, 13.81], [9.47, 11.84, 13.6], [14.08, 5.71, 8.82], [0.19, 4.72, 1.01], [5.17, 10.64, 2.68], [12.57, 7.16, 6.98], [3.42, 12.47, 5.3], [14.15, 13.48, 4.3], [6.97, 12.9, 12.7], [8.37, 6.02, 4.93], [7.68, 14.44, 9.08], [12.55, 0.84, 5.21], [12.69, 5.79, 11.19], [7.06, 7.81, 0.04], [11.28, 7.75, 14.11], [0.96, 11.45, 0.7], [0.93, 6.3, 4.42], [1.28, 8.52, 10.22], [5.17, 8.28, 5.32], [2.62, 13.0, 2.28], [4.84, 2.39, 7.15]]}}, "density": {"method": "The volume that VASP's r²SCAN+rVV10 gave after the learned potential's quench.", "known_error": "It was about 4% under the measured density in 32 chalcogenide glasses and films.", "g_per_cm3": 4.7}, "thermal_conductivity": {"method": "Calculated by the harmonic theory of Allen and Feldman, in r²SCAN+rVV10 without spin, by our plane-wave PAW DFT code. That relaxed the cell's atoms again at its volume, to 0.003 eV/Å, and found its force constants by perturbation theory, at 300 eV and Γ. They were interpolated to 4×4×4 wavevectors, with the long-ranged forces of the Born charges. A mode's diffusivity sums its couplings to the others by the heat flux, and we gave that sum's delta function a Gaussian's standard deviation of 0.34 meV, which is four spacings of the lower half of the modes. The modes have Bose–Einstein statistics, and the structure is frozen at every temperature. Anharmonicity, the long free paths of sound waves, any electrons' heat and a film's interfaces are left out.", "known_error": "It usually reads low, and it failed its check on changes. For about 35 chalcogenide glasses and films at room temperature, it gave a median of about 0.75 of the measured value, and 0.6 to 1.15 for eight in ten. Most bulk selenides read about 0.7, as did Ge₂Sb₂Te₅, the best-measured film, while one laboratory's films and two Te-rich glasses mostly read high. It followed the changes among bulk Ge–Ga–Se glasses, but among like tellurides it did worse than assuming none. Other temperatures are unchecked, and many such glasses soften or crystallise below 600 K.", "at_300_k_w_per_m_k": 0.124, "along_x_y_and_z_at_300_k_w_per_m_k": [0.128, 0.114, 0.129], "by_temperature_w_per_m_k": {"100 K": 0.115, "150 K": 0.12, "200 K": 0.122, "250 K": 0.123, "300 K": 0.124, "400 K": 0.124, "500 K": 0.125, "600 K": 0.125}}, "dielectric_response": {"method": "Perturbation theory in r²SCAN+rVV10 by our DFT code, on one shifted k-point, with the ions' part from the harmonic modes at Γ. One soft mode can dominate that part in a cell.", "known_error": "These weren't checked against measurements, and defect levels in a quenched cell's gap can inflate them. In 99 chalcogenide cells the electronic constant was a median 6% above that of a method in VASP, and the static one 9%. In this cell, the program warned that the k-points may be too few for this response.", "electronic_dielectric_constant": 10.2, "static_dielectric_constant": 18.4, "mean_born_charges_e": {"Ge": 2.35, "P": 0.97, "Se": -1.27, "Te": 0.17}}, "run_times": ["r²SCAN+rVV10 relaxation, perturbation theory with a field and Allen–Feldman sums in our DFT code (100 atoms): 1,013 s on 16 vCPUs (AMD EPYC)."]}